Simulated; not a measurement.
{"formula": "Bi3AlO6", "space_group": "Cmc2_1", "property": "surface energy and band edges", "of": {"face": "(0 1 0)", "termination": "2 O, with O at 0.39 Å beneath it as cut"}, "method": {"name": "r²SCAN on a slab, with HSE06 for the band edges that are marked so", "program": "dft", "known_error": "In our tests on ten faces, ionisation energies were on average 0.4 eV off in HSE06 and 0.8 in r²SCAN, and up to 1.1 and 1.7 too low (MgO), and seven faces' affinities 0.3 and 0.4 eV off on average, and up to 0.9 and 1.2; the surface energy is untested."}, "notes": ["The slab is bare and stoichiometric. A learned potential (PET-OMat) chose its cut and starting positions, from which r²SCAN relaxed it, with its middle held. A reconstruction may have been missed.", "The remaining notes are on the crystal's structure and ground state.", "With spin–orbit coupling a gap in r²SCAN is usually too narrow, so it needn't be nearer the real one than the gap without."], "caution": "Some of these results are doubtful; see the notes after them.", "structure": {"cell": {"a": 9.379, "b": 11.699, "c": 5.453}, "sites": [["Bi", "4a", 0, 0.1037, 0], ["Bi", "8b", 0.1919, 0.3851, -0.0128], ["Al", "4a", 0, 0.3031, 0.5456], ["O", "4a", 0, 0.2757, 0.2301], ["O", "4a", 0, 0.4387, 0.6906], ["O", "8b", 0.1574, 0.246, 0.6874], ["O", "8b", 0.1538, 0.028, 0.2507]], "relaxed_in": "r²SCAN", "starting_structure": "a calculated one from the Alexandria database", "slab": {"atoms": 60, "thickness_A": 17.5, "surface_cell": {"a": 5.45, "b": 9.38, "gamma": 90.0}}}, "values": {"surface_energy_J_per_m2": 0.43, "ionisation_energy_eV": 6.31, "electron_affinity_eV": 3.26, "ionisation_energy_hse06_eV": 6.77, "electron_affinity_hse06_eV": 3.07, "gap_at_face_eV": 3.05, "tensile_surface_stress_averaged_over_directions_N_per_m": -0.1, "outer_atoms_move_out_from_slab_middle_A": {"O": -0.1}}, "ground_state": {"method": "r²SCAN", "program": "dft", "energy_above_hull_meV_per_atom": 85, "magnetic_order": "none"}, "notes_on_the_results": {"notes": ["Relaxed in a learned potential, the crystal itself gains a little by distorting, which may have lowered this surface energy by up to 0.04 J/m².", "The cut breaks 15.6 Bi–O (2.51 to 2.64 Å) bonds per nm², besides 7.8 Bi–O (2.95 Å) contacts, for the two new faces together.", "The values leave out spin–orbit coupling, which takes the crystal's gap from 3.05 to 2.51 eV, and can move both band edges.", "The remaining notes are on the crystal's structure and ground state.", "Without spin–orbit coupling, a wide gap in r²SCAN of an oxide of Bi is typically within about 10% of the measured edge of absorption."]}, "run_times": {"this_property": ["The learned potential PET-OMat, first guess at the structure, which DFT may not use (20 atoms): 12 s on 4 vCPUs (AMD EPYC).", "The learned potential PET-OMat, screening and relaxations of candidate slabs, 3 runs (at most 128 atoms): from 1.7 min (1 face) to 5.8 min (12 faces) on 16 vCPUs, summing to 12 min.", "r²SCAN relaxation in a fixed cell, 2 runs (9 k-points, cell with vacuum): 71 s (40 atoms, 9 steps) and 3.7 min (60 atoms, 12 steps) on 4 vCPUs.", "r²SCAN relaxation in a fixed cell, 4 runs (6 k-points, cell with vacuum): from 15 s (40 atoms, 8 steps) to 76 s (100 atoms, 8 steps) on 16 vCPUs (AMD EPYC), summing to 2.5 min.", "r²SCAN single point, 9 runs: from 18 s (20 atoms, 60 k-points) to 56 s (60 atoms, 12 k-points, cell with vacuum) on 4 vCPUs, summing to 4.9 min.", "r²SCAN single point, 3 runs (cell with vacuum): from 24 s (60 atoms, 12 k-points) to 60 s (100 atoms, 8 k-points) on 16 vCPUs (AMD EPYC), summing to 1.8 min.", "r²SCAN single point with band energies, 3 runs: from 8 s (20 atoms, 16 k-points, bands at 1 k-point) to 2.7 min (60 atoms, 12 k-points, bands at 22 k-points, cell with vacuum) on 4 vCPUs, summing to 3.2 min.", "r²SCAN single point with band energies, 2 runs (bands at 18 k-points, cell with vacuum): 60 s (60 atoms, 12 k-points) and 1.9 min (100 atoms, 8 k-points) on 16 vCPUs (AMD EPYC).", "HSE06 single point with band energies (20 atoms, 16 k-points, bands at 3 k-points): 32 s on 16 vCPUs (AMD EPYC).", "HSE06 single point, 3 runs (cell with vacuum): from 71 s (40 atoms, 6 k-points) to 1.7 min (60 atoms, 3 k-points) on 16 vCPUs (AMD EPYC), summing to 4.2 min.", "Together these used 7.2 vCPU-hours.", "These runs were for 3 cuts of its faces together."]}}